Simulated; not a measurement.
{"step": "Ru(CH2CHCHCH2)(PhEt)* → Ru(cyclo[C(CH2CH2)CHCHCHCHCH])(CH2CHCHCH2)* + H*", "covered_by": "H*, 20 in the cell, or 11.8 a nm²", "abbreviations": {"PhEt": "ethylbenzene, C8H10"}, "face": "Ru(10-15)", "about": "Part of a network of reactions for the thermal atomic layer deposition of Ru on itself. The slab was cut from the crystal at rev-vdW-DF2's lattice (a = 2.711, c = 4.276 Å), and is 7.2 Å thick, with its lowest 50% of atoms held. It has narrow (0001) terraces, between steps of both close-packed sorts. In rev-vdW-DF2's tests of this slab with Cl, CO and an adatom, a finer k-mesh than the energies' moved an energy of adsorption by up to 0.01 eV (0.6%), a wider cell (where the site was the same) by 0.01 eV (0.6%), and more held layers by 0.13 eV (7.0%), where the percentages are of those energies' mean size.", "method": "Plane-wave PAW DFT in our DFT code. rev-vdW-DF2 made the structures and vibrations, from starts that learned potentials proposed, and r²SCAN+rVV10, optB88-vdW and RPBE are single points on those structures. optB88-vdW is close kin to rev-vdW-DF2, so their agreement shows little. RPBE has no dispersion, so it binds large fragments too weakly, to the slab and to each other. A star marks what is adsorbed. Energies are electronic, with no zero-point energy unless they say so. PET-MAD ran with D3 dispersion. The slab is Ru100, with its lowest 50 atoms held, in a cell of 1.69 nm² by 25 Å, with a dipole correction. Its k-mesh is 2×2 shifted for structures and 2×2 shifted for energies, which are extrapolated from a Gaussian smearing of 0.2 eV. Each energy had a search for lower electronic states. rev-vdW-DF2's also tested for a magnet, and the other methods have spin only where it found one. In a bond or a structure the slab's atoms are marked (s) and the layer's (l), and z is from the slab's highest atom under the layer alone. Atoms count as bonded within 1.22 times the sum of their covalent radii plus 0.1 Å, and hollows of different stacking aren't told apart. Wavenumbers are with the slab held still, so by the reduced mass the stretch of a bond to one of its atoms is too low, by up to about half where that atom is much the lighter. The layer is held still too, so the stretch of a heavy atom's bond to one of its light atoms can be several times too low. The layer's copies are spectators, and whatever the equation names is added to them. Every structure has that same count, which stay whole on the slab but are arranged anew, and its energy is taken against the layer alone, as its own search arranged it, which needn't be the lowest way. What is added can squeeze the spectators into the rest of a small cell, which can cost more than on a wide face at this coverage. Only a metal atom that is added, bare or in a complex, may bond to spectators, and not if one of its ligands is their like. Any other bond to one counts as another species, and so as another step. Whether such a layer would form, or last at a process's temperature, isn't tested here. Each reactant and product is at its lowest found, in a cell of its own with the whole layer. But Ru(CH2CHCHCH2)(PhEt)* was sought by landing the free molecule, so a lower form may lie behind a barrier. A path may pass through such a form, and the values still count from the given one.", "the_layer_alone_in_rev-vdW-DF2": {"copies_by_their_bonds": {"H to 3 Ru": 10, "H to 2 Ru": 10}}, "search": "The learned potential PET-MAD began 18 scans and 40 guesses with the bonds half made, tried tops in 144 further arrangements of the spectators, and refined the lowest. DFT tried 3 of its lowest paths, and a lower one may exist. Moves between sites, of the spectators too, are taken to be faster than the step.", "known_errors": ["Against 15 barriers of small molecules on Ru, Rh, Ir and NiAl, derived from measurements (three are those of functionals that match molecular beams, one of them RPBE), the mean absolute error was 0.41 eV (46% of the mean size) in rev-vdW-DF2, 0.50 (55%) in r²SCAN+rVV10, 0.35 (39%) in optB88-vdW and 0.16 (18%) in RPBE. On average rev-vdW-DF2 put the 7 from the gas 0.56 eV (77%) too low, the 5 splittings on the surface 0.29 eV (31%) too low and the 3 recombinations 0.28 eV (22%) too high. In rev-vdW-DF2, 29 differences between them of over 0.2 eV (0.87 on average) were 58% off, and 86% had the right sign. So rev-vdW-DF2 missed our pass mark (0.2 eV and 25%, with differences under 50% off and 85% right in sign). RPBE met it. Trends between faces are barely tested. No measured case had a halogen, a precursor or a large ligand, or was on Mo or a silicide.", "In all 26 whole reactions that were checked against tabulated enthalpies (of metal halides, carbonyls and RuO₄), all four methods put the way from the gaseous precursor to the film too far uphill, by a mean 1.6 to 1.9 eV a molecule (47% to 57% of the mean size). Their spread doesn't show this error, and how it's shared among the steps is unknown.", "That check is of clean faces. Among spectators only two values were checked, water's binding among O on Ru and CO's barrier to burning among O on Rh (with 0.44 of a layer, against the measured 0.5), and the mean absolute error was 0.18 eV (20% of the mean size) in rev-vdW-DF2, 0.33 (37%) in r²SCAN+rVV10, 0.18 (21%) in optB88-vdW and 0.27 (30%) in RPBE. These are too few for a pass.", "A lower arrangement may exist. A fragment that is no step's reactant has seldom had such a start.", "Of 161 random states and tops on covered faces, a search twice as long from another seed found one lower by over 0.1 eV for 29 (18%), by 1.12 eV at most, and only a higher one for 25. It found one for 1 of the 2 that had none.", "In 14 random cases with no spin in the narrower cells, VASP's r²SCAN+rVV10 gave the saddles' heights over their two ends within 0.008 eV of this program's on average (1.0% of their mean size), and 0.04 eV at worst."], "outcome": "The top is a saddle that was converged on DFT's forces, with a negative curvature along its mode. DFT relaxations from its two sides gave the structures before and after it. Those could stop at 0.05 eV/Å, so either may be a shelf and no true minimum.", "top_above_the_reactants_eV": {"covered": {"rev-vdW-DF2": 1.16, "r²SCAN+rVV10": 1.13, "optB88-vdW": 1.24, "RPBE": 1.52, "range": "0.39 eV, 31% of their mean size (0.11 eV without RPBE)"}}, "top_above_the_free_molecule_eV": {"covered": {"rev-vdW-DF2": -1.9, "r²SCAN+rVV10": -2.39, "optB88-vdW": -1.59, "RPBE": 1.55, "range": "3.94 eV, 212% of their mean size (0.80 eV without RPBE)", "signs": "differ, but only by RPBE's"}, "clean": {"rev-vdW-DF2": -4.57, "r²SCAN+rVV10": -5.1, "optB88-vdW": -4.42, "RPBE": -1.56}}, "rise_of_the_top_from_the_clean_face_eV": {"rev-vdW-DF2": 2.67, "r²SCAN+rVV10": 2.71, "optB88-vdW": 2.83, "RPBE": 3.11, "range": "0.44 eV, 16% of their mean size (0.16 eV without RPBE)", "signs": "agree"}, "entrance": "PET-MAD pressed the molecule through the layer onto the slab and lifted it off in several ways, and DFT relaxed only the highest point of the lowest one or two, with the height of its centre held and springs that keep its bonds from stretching far, which can raise it. A point whose layer then moved by over 0.8 Å is passed over, so the easiest way in may be lower. It lay 3.3 Å from the slab, and at -0.55 eV against the free molecule in rev-vdW-DF2. So no clear barrier over the gas was seen, but the potential may hide one further in.", "rates": {"about": "By transition-state theory, at kT/h over the highest in free energy of the top and the two sides, with no tunnelling, diffusion or count of equivalent paths. Where two fragments meet, a constant is per site, and is to be multiplied by both coverages. The adsorbate's atoms vibrate harmonically on a rigid slab, with imaginary modes and those under 50 cm⁻¹ raised to that, which understates the entropy of what is loosely bound. They leave out the layer's own vibrations and the entropy of its arrangements. The products apart have no energy here, so no rise to them is counted.", "°C": [200, 300, 400], "forward": {"rev-vdW-DF2_zero_point_change_to_the_top_eV": -0.15, "rev-vdW-DF2_prefactor_over_the_top_at_300_°C_per_s": "6.1e+11", "log10_rate_constant_per_s": {"rev-vdW-DF2": [1.0, 2.9, 4.2], "r²SCAN+rVV10": [1.4, 3.2, 4.5], "optB88-vdW": [0.2, 2.2, 3.7], "RPBE": [-2.8, -0.2, 1.6], "range": [4.2, 3.4, 2.9], "range_without_RPBE": [1.2, 1.0, 0.8]}}, "from_the_gas": {"about": "Of an ideal gas that is trapped at every collision, and then either leaves or takes this step, on 15 sites a nm². It assumes a free way to where the path begins, which may be a ready hole in the layer, so the real chance may be orders of magnitude lower.", "collisions_per_site_and_s_at_10_Pa": [5000.0, 4500.0, 4200.0], "log10_chance_per_collision_if_the_way_in_is_free": {"rev-vdW-DF2": [0.0, 0.0, 0.0], "r²SCAN+rVV10": [0.0, 0.0, 0.0], "optB88-vdW": [0.0, 0.0, 0.0], "RPBE": [-21.8, -19.1, -17.2], "range": [21.8, 19.1, 17.2], "range_without_RPBE": [0.0, 0.0, 0.0]}}}, "in_rev-vdW-DF2": {"apart": {"Ru(CH2CHCHCH2)(PhEt)*": "Ru to 5 Ru; C to 1 Ru (×7)", "H*": "H to 2 Ru"}, "along_the_path": {"before": {"eV_against_the_top_on_the_structures_mesh": -0.95, "parting_C12–H15_Å": 1.1, "bonded": "Ru to 5 Ru; C to 1 Ru (×7)"}, "top": {"eV_against_the_top_on_the_structures_mesh": 0.0, "parting_C12–H15_Å": 1.58, "bonded": "Ru to 5 Ru; C to 1 Ru (×7); H to 1 Ru"}, "after": {"eV_against_the_top_on_the_structures_mesh": -0.17, "parting_C12–H15_Å": 2.14, "bonded": "Ru to 5 Ru; C to 1 Ru (×7); H to 3 Ru"}}, "at_the_top": {"bonds_to_the_slab_Å": {"Ru1–Ru(s)": [2.51, 2.52, 2.61, 2.71, 2.71], "C2–Ru(s)": [2.19], "C5–Ru(s)": [2.22], "C7–Ru(s)": [2.29], "C9–Ru(s)": [2.23], "C12–Ru(s)": [2.33], "H15–Ru(s)": [1.73], "C22–Ru(s)": [2.35], "C24–Ru(s)": [2.3]}, "own_bonds_Å": {"C2–C5": 1.43, "C5–C7": 1.45, "Ru1–C9": 2.43, "C7–C9": 1.43, "C12–C16": 1.53, "C16–C19": 1.51, "C19–C20": 1.39, "C20–C22": 1.43, "C22–C24": 1.44, "Ru1–C26": 2.21, "C24–C26": 1.45, "Ru1–C28": 2.19, "C19–C28": 1.44, "C26–C28": 1.44}, "bader_charge_e": -0.42, "bader_charges_e": {"Ru1": 0.23, "C2": -0.17, "C5": -0.09, "C7": -0.09, "C9": -0.19, "C12": -0.12, "C16": 0.04, "C19": -0.02, "C20": -0.01, "C22": -0.12, "C24": -0.1, "C26": -0.1, "C28": -0.12}, "work_function_eV": {"the_layer_alone": 5.53, "with_it": 4.26}, "wavenumbers_cm-1": "819i 68 100 106 120 130 149 169 177 182 191 228 262 276 305 314 332 344 354 388 400 439 451 478 486 541 567 572 631 684 689 710 715 774 790 817 830 840 854 879 885 889 901 920 961 982 996 1004 1032 1035 1068 1102 1105 1136 1155 1164 1197 1212 1270 1311 1332 1336 1360 1372 1386 1394 1405 1430 1434 1438 1490 1561 2856 2884 2893 2951 2983 2994 3013 3030 3038 3054 3058 3064 3067 3072 3073", "to_the_nearest_spectators_Å": ["H11–H(l) 2.15", "C12–H(l) 2.44", "C22–H(l) 2.44"], "structure_Å": "Ru1 0.00 0.00 0.63; C2 3.67 -3.77 1.76; H3 2.67 -4.21 1.81; H4 4.47 -4.46 2.10; C5 3.88 -2.39 2.03; H6 4.86 -2.07 2.41; C7 2.84 -1.38 2.04; H8 3.05 -0.49 2.64; C9 1.50 -1.65 1.61; H10 0.68 -1.26 2.24; H11 1.28 -2.66 1.26; C12 -3.55 -0.50 2.26; H13 -2.73 -1.19 2.49; H14 -4.46 -0.87 2.73; H15 -3.01 -0.35 0.78; C16 -3.27 0.93 2.71; H17 -3.37 0.92 3.82; H18 -4.05 1.62 2.34; C19 -1.90 1.49 2.40; C20 -1.71 2.84 2.16; H21 -2.58 3.51 2.12; C22 -0.41 3.42 2.00; H23 -0.27 4.46 2.32; C24 0.75 2.57 2.08; H25 1.70 3.04 2.37; C26 0.57 1.18 2.42; H27 1.41 0.69 2.92; C28 -0.76 0.64 2.59; H29 -0.89 -0.23 3.24; Ru(s) -0.70 1.00 -1.56; Ru(s) 0.60 -1.42 -1.59; Ru(s) -1.95 -1.24 -0.77; Ru(s) 1.21 2.06 -0.11; Ru(s) 2.48 -0.49 -0.04; Ru(s) 3.90 -2.74 -0.16; Ru(s) -4.48 -1.04 0.18; Ru(s) -0.01 4.37 -0.10; H(l) 0.93 -4.32 -0.05; H(l) -5.64 -0.01 1.10; H(l) -1.25 5.35 0.77"}}, "doubts": ["Some of these results are doubtful; see the notes after them."], "notes_on_the_results": {"doubts": ["Ru(CH2CHCHCH2)(PhEt)* has a ring that lies on the surface, and holds its Ru by only one carbon, so it's well on the way to splitting.", "Ru(CH2CHCHCH2)(PhEt)* on the clean face has a ring that lies on the slab, and holds its Ru by only one carbon, so it's well on the way to splitting."]}, "run_times": ["a search for a fragment's layers with the learned potential PET-MAD (140 atoms): 1,670 s on 16 vCPUs (AMD EPYC).", "anneals by molecular dynamics, and relaxations with a learned potential, and not DFT (120 atoms): 63 s on one shared H100.", "relaxations with a learned potential, and not DFT (120 atoms): 1 s on one shared H100.", "rev-vdW-DF2 relaxation of a slab in our DFT code, 4 runs (120 atoms): 158 to 213 s each on 16 vCPUs (AMD EPYC).", "rev-vdW-DF2 single point on a slab in our DFT code, with a search for lower electronic states, 4 runs (120 to 149 atoms): 68 to 840 s each on 16 vCPUs (AMD EPYC).", "a search for a fragment's poses with the learned potential PET-MAD (129 atoms): 3,362 s on 16 vCPUs (Intel Xeon).", "a search for a step's saddles with the learned potential PET-MAD, 2 runs (129 to 149 atoms): 2,306 to 2,944 s each on 16 vCPUs (Intel Xeon).", "a search for a fragment's poses among spectators with the learned potential PET-MAD (149 atoms): 2,726 s on 16 vCPUs (Intel Xeon).", "rev-vdW-DF2 search for a saddle and its ends in our DFT code, with the learned potential PET-MAD choosing the steps (149 atoms): 3,237 s on 16 vCPUs (AMD EPYC).", "r²SCAN+rVV10 single point on a slab in our DFT code, with a search for lower electronic states, 2 runs (120 to 149 atoms): 395 to 457 s each on 16 vCPUs (AMD EPYC, Intel Xeon).", "optB88-vdW single point on a slab in our DFT code, with a search for lower electronic states, 2 runs (120 to 149 atoms): 85 to 151 s each on 16 vCPUs (AMD EPYC, Intel Xeon).", "RPBE single point on a slab in our DFT code, with a search for lower electronic states, 2 runs (120 to 149 atoms): 60 to 63 s each on 16 vCPUs (AMD EPYC, Intel Xeon).", "rev-vdW-DF2 force constants of an adsorbate by finite differences in our DFT code, 5 runs (149 atoms): 1,309 to 2,770 s each on 16 vCPUs (AMD EPYC, Intel Xeon)."]}